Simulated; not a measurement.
{"series": "A free film of tetragonal (P4₂/nmc) Hf0.5Zr0.5O2 with (101) faces, 5 layers of cations thick, at its crystal's own lattice, with n × (HF taken up) on each face of the cell", "what_changes": "the number n", "about": "These values are gathered from the members' own records, and the series may have further members that aren't given here. A pair of members is compared in the methods that have both. The methods disagree on it if two put it in opposite orders, each by more than any stated margin, and it's otherwise too close to tell if one is within that margin. Signs are counted likewise. A percentage is null where the mean size is within the margin. Agreement between methods doesn't show that they're right.", "quantities": [{"quantity": "the mean surface energy of its two faces, against free HF at 0 K, in J/m²", "methods_and_checks": ["Single points, in VASP unless another code is named, on r²SCAN+rVV10 structures that the learned potential PET-MAD searched, at 0 K with static nuclei. One-shot HSE06 is HSE06's energy and levels on r²SCAN+rVV10's orbitals, without self-consistency. It hasn't been checked against measurements. A search with twice the effort, from another seed, found a lower form, by over 0.02 J/m², in 3 of 34 films with an ending or moved ions that keep their phase. The largest gain was 0.09 J/m², or 8% of their mean surface energy. The records give the forms so found, but a film with no such start may have missed as much."], "members": [{"member": "n = 1", "note": "The bare film that its change counts from is only metastable, 0.03 J/m² over one that has left the phase, in r²SCAN+rVV10.", "r²SCAN+rVV10": 0.648, "r²SCAN": 0.443, "PBEsol": 0.428, "LDA": 0.542, "one-shot HSE06": 0.384}, {"member": "n = 4", "note": "A film that we count as having left this phase is 0.02 J/m² lower in r²SCAN+rVV10. The bare film that its change counts from is only metastable, 0.03 J/m² over one that has left the phase, in r²SCAN+rVV10.", "r²SCAN+rVV10": -0.938, "r²SCAN": -1.035, "PBEsol": -0.909, "LDA": -1.131, "one-shot HSE06": -0.896}], "agreement": {"margin": 0.02, "all methods": {"on_each_member's_sign": {"agree": 2, "disagree": 0}, "on_each_pair's_order": {"agree": 1, "disagree": 0}}, "r²SCAN against r²SCAN+rVV10": {"on_each_member's_sign": {"agree": 2, "disagree": 0}, "on_each_pair's_order": {"agree": 1, "disagree": 0}, "mean_difference": -0.151, "mean_absolute_difference_as_percent_of_the_mean_size": 19.0, "mean_absolute_difference_in_changes_between_members_as_percent_of_their_mean_size": 6.8}, "PBEsol against r²SCAN+rVV10": {"on_each_member's_sign": {"agree": 2, "disagree": 0}, "on_each_pair's_order": {"agree": 1, "disagree": 0}, "mean_difference": -0.0955, "mean_absolute_difference_as_percent_of_the_mean_size": 15.7, "mean_absolute_difference_in_changes_between_members_as_percent_of_their_mean_size": 15.7}, "LDA against r²SCAN+rVV10": {"on_each_member's_sign": {"agree": 2, "disagree": 0}, "on_each_pair's_order": {"agree": 1, "disagree": 0}, "mean_difference": -0.15, "mean_absolute_difference_as_percent_of_the_mean_size": 18.9, "mean_absolute_difference_in_changes_between_members_as_percent_of_their_mean_size": 5.5}, "one-shot HSE06 against r²SCAN+rVV10": {"on_each_member's_sign": {"agree": 2, "disagree": 0}, "on_each_pair's_order": {"agree": 1, "disagree": 0}, "mean_difference": -0.111, "mean_absolute_difference_as_percent_of_the_mean_size": 19.3, "mean_absolute_difference_in_changes_between_members_as_percent_of_their_mean_size": 19.3}}}, {"quantity": "the film's energy over the compound's usual crystal, against free HF at 0 K, in meV per cation", "methods_and_checks": ["Single points, in VASP unless another code is named, on r²SCAN+rVV10 structures that the learned potential PET-MAD searched, at 0 K with static nuclei. One-shot HSE06 is HSE06's energy and levels on r²SCAN+rVV10's orbitals, without self-consistency. It hasn't been checked against measurements. A search with twice the effort, from another seed, found a lower form, by over 0.02 J/m², in 3 of 34 films with an ending or moved ions that keep their phase. The largest gain was 0.09 J/m², or 8% of their mean surface energy. The records give the forms so found, but a film with no such start may have missed as much."], "members": [{"member": "n = 1", "note": "The bare film that its change counts from is only metastable, 0.03 J/m² over one that has left the phase, in r²SCAN+rVV10.", "r²SCAN+rVV10": 277.1, "r²SCAN": 238.8, "PBEsol": 227.1, "LDA": 237.1, "one-shot HSE06": 234.0}, {"member": "n = 4", "note": "A film that we count as having left this phase is 0.02 J/m² lower in r²SCAN+rVV10. The bare film that its change counts from is only metastable, 0.03 J/m² over one that has left the phase, in r²SCAN+rVV10.", "r²SCAN+rVV10": -169.2, "r²SCAN": -177.0, "PBEsol": -149.2, "LDA": -233.6, "one-shot HSE06": -126.3}], "agreement": {"margin": 3.0, "all methods": {"on_each_member's_sign": {"agree": 2, "disagree": 0}, "on_each_pair's_order": {"agree": 1, "disagree": 0}}, "r²SCAN against r²SCAN+rVV10": {"on_each_member's_sign": {"agree": 2, "disagree": 0}, "on_each_pair's_order": {"agree": 1, "disagree": 0}, "mean_difference": -23.1, "mean_absolute_difference_as_percent_of_the_mean_size": 10.3, "mean_absolute_difference_in_changes_between_members_as_percent_of_their_mean_size": 6.8}, "PBEsol against r²SCAN+rVV10": {"on_each_member's_sign": {"agree": 2, "disagree": 0}, "on_each_pair's_order": {"agree": 1, "disagree": 0}, "mean_difference": -15.0, "mean_absolute_difference_as_percent_of_the_mean_size": 15.7, "mean_absolute_difference_in_changes_between_members_as_percent_of_their_mean_size": 15.7}, "LDA against r²SCAN+rVV10": {"on_each_member's_sign": {"agree": 2, "disagree": 0}, "on_each_pair's_order": {"agree": 1, "disagree": 0}, "mean_difference": -52.2, "mean_absolute_difference_as_percent_of_the_mean_size": 23.4, "mean_absolute_difference_in_changes_between_members_as_percent_of_their_mean_size": 5.5}, "one-shot HSE06 against r²SCAN+rVV10": {"on_each_member's_sign": {"agree": 2, "disagree": 0}, "on_each_pair's_order": {"agree": 1, "disagree": 0}, "mean_difference": -0.1, "mean_absolute_difference_as_percent_of_the_mean_size": 19.3, "mean_absolute_difference_in_changes_between_members_as_percent_of_their_mean_size": 19.3}}}, {"quantity": "the film's gap, in eV", "methods_and_checks": ["Single points, in VASP unless another code is named, on r²SCAN+rVV10 structures that the learned potential PET-MAD searched, at 0 K with static nuclei. One-shot HSE06 is HSE06's energy and levels on r²SCAN+rVV10's orbitals, without self-consistency. The crystals' ionisation energies in HSE06, one-shot or self-consistent, against 9 from photoemission on oxides and GaN: 7% off on average (our mark is 10%), and 3 are too large in size; the changes between them are 71% off (mark 50%), and 24 of 27 go the right way. This missed our marks. A search with twice the effort, from another seed, found a lower form, by over 0.02 J/m², in 3 of 34 films with an ending or moved ions that keep their phase. The largest gain was 0.09 J/m², or 8% of their mean surface energy. The records give the forms so found, but a film with no such start may have missed as much. With hydrogen on the faces, the levels depend on which of several nearly tied arrangements is lowest. In 33 of our first 94 watered films with several forms, those within 0.1 eV of each other differed by over 0.5 eV in the vacuum's step, and by up to 1.9 eV, or 30% of an ionisation energy. One-shot gaps are wider than self-consistent ones by 10% in TiO2, 32% in CeO2, and within 5% of them in our other compounds that had both."], "members": [{"member": "n = 1", "note": "The bare film that its change counts from is only metastable, 0.03 J/m² over one that has left the phase, in r²SCAN+rVV10.", "r²SCAN+rVV10": 4.71, "one-shot HSE06": 5.97}, {"member": "n = 4", "note": "A film that we count as having left this phase is 0.02 J/m² lower in r²SCAN+rVV10. The bare film that its change counts from is only metastable, 0.03 J/m² over one that has left the phase, in r²SCAN+rVV10.", "r²SCAN+rVV10": 4.91, "one-shot HSE06": 6.15}], "agreement": {"margin": 0.05, "one-shot HSE06 against r²SCAN+rVV10": {"on_each_member's_sign": {"agree": 2, "disagree": 0}, "on_each_pair's_order": {"agree": 1, "disagree": 0}, "mean_difference": 1.25, "mean_absolute_difference_as_percent_of_the_mean_size": 26.0, "mean_absolute_difference_in_changes_between_members_as_percent_of_their_mean_size": 10.0}}}, {"quantity": "the crystal's ionisation energy through the film's faces, as their mean, in eV", "methods_and_checks": ["Single points, in VASP unless another code is named, on r²SCAN+rVV10 structures that the learned potential PET-MAD searched, at 0 K with static nuclei. One-shot HSE06 is HSE06's energy and levels on r²SCAN+rVV10's orbitals, without self-consistency. The crystals' ionisation energies in HSE06, one-shot or self-consistent, against 9 from photoemission on oxides and GaN: 7% off on average (our mark is 10%), and 3 are too large in size; the changes between them are 71% off (mark 50%), and 24 of 27 go the right way. This missed our marks. A search with twice the effort, from another seed, found a lower form, by over 0.02 J/m², in 3 of 34 films with an ending or moved ions that keep their phase. The largest gain was 0.09 J/m², or 8% of their mean surface energy. The records give the forms so found, but a film with no such start may have missed as much. With hydrogen on the faces, the levels depend on which of several nearly tied arrangements is lowest. In 33 of our first 94 watered films with several forms, those within 0.1 eV of each other differed by over 0.5 eV in the vacuum's step, and by up to 1.9 eV, or 30% of an ionisation energy. One-shot gaps are wider than self-consistent ones by 10% in TiO2, 32% in CeO2, and within 5% of them in our other compounds that had both."], "members": [{"member": "n = 1", "note": "The bare film that its change counts from is only metastable, 0.03 J/m² over one that has left the phase, in r²SCAN+rVV10.", "r²SCAN+rVV10": 7.85, "one-shot HSE06": 8.56}, {"member": "n = 4", "note": "A film that we count as having left this phase is 0.02 J/m² lower in r²SCAN+rVV10. The bare film that its change counts from is only metastable, 0.03 J/m² over one that has left the phase, in r²SCAN+rVV10.", "r²SCAN+rVV10": 6.91, "one-shot HSE06": 7.61}], "agreement": {"margin": 0.05, "one-shot HSE06 against r²SCAN+rVV10": {"on_each_member's_sign": {"agree": 2, "disagree": 0}, "on_each_pair's_order": {"agree": 1, "disagree": 0}, "mean_difference": 0.705, "mean_absolute_difference_as_percent_of_the_mean_size": 9.6, "mean_absolute_difference_in_changes_between_members_as_percent_of_their_mean_size": 1.1}}}, {"quantity": "the energy of the change from the bare film, against free HF at 0 K, in eV for each (HF taken up)", "methods_and_checks": ["Single points, in VASP unless another code is named, on r²SCAN+rVV10 structures that the learned potential PET-MAD searched, at 0 K with static nuclei. One-shot HSE06 is HSE06's energy and levels on r²SCAN+rVV10's orbitals, without self-consistency. It hasn't been checked against measurements. A search with twice the effort, from another seed, found a lower form, by over 0.02 J/m², in 3 of 34 films with an ending or moved ions that keep their phase. The largest gain was 0.09 J/m², or 8% of their mean surface energy. The records give the forms so found, but a film with no such start may have missed as much."], "members": [{"member": "n = 1", "note": "The bare film that its change counts from is only metastable, 0.03 J/m² over one that has left the phase, in r²SCAN+rVV10.", "r²SCAN+rVV10": -2.419, "r²SCAN": -2.344, "PBEsol": -2.22, "LDA": -2.539, "one-shot HSE06": -2.239}, {"member": "n = 4", "note": "A film that we count as having left this phase is 0.02 J/m² lower in r²SCAN+rVV10. The bare film that its change counts from is only metastable, 0.03 J/m² over one that has left the phase, in r²SCAN+rVV10.", "r²SCAN+rVV10": -1.721, "r²SCAN": -1.625, "PBEsol": -1.496, "LDA": -1.811, "one-shot HSE06": -1.46}], "agreement": {"margin": 0.03, "all methods": {"on_each_member's_sign": {"agree": 2, "disagree": 0}, "on_each_pair's_order": {"agree": 1, "disagree": 0}}, "r²SCAN against r²SCAN+rVV10": {"on_each_member's_sign": {"agree": 2, "disagree": 0}, "on_each_pair's_order": {"agree": 1, "disagree": 0}, "mean_difference": 0.0855, "mean_absolute_difference_as_percent_of_the_mean_size": 4.1, "mean_absolute_difference_in_changes_between_members_as_percent_of_their_mean_size": 3.0}, "PBEsol against r²SCAN+rVV10": {"on_each_member's_sign": {"agree": 2, "disagree": 0}, "on_each_pair's_order": {"agree": 1, "disagree": 0}, "mean_difference": 0.212, "mean_absolute_difference_as_percent_of_the_mean_size": 10.2, "mean_absolute_difference_in_changes_between_members_as_percent_of_their_mean_size": 3.7}, "LDA against r²SCAN+rVV10": {"on_each_member's_sign": {"agree": 2, "disagree": 0}, "on_each_pair's_order": {"agree": 1, "disagree": 0}, "mean_difference": -0.105, "mean_absolute_difference_as_percent_of_the_mean_size": 5.1, "mean_absolute_difference_in_changes_between_members_as_percent_of_their_mean_size": 4.3}, "one-shot HSE06 against r²SCAN+rVV10": {"on_each_member's_sign": {"agree": 2, "disagree": 0}, "on_each_pair's_order": {"agree": 1, "disagree": 0}, "mean_difference": 0.221, "mean_absolute_difference_as_percent_of_the_mean_size": 10.7, "mean_absolute_difference_in_changes_between_members_as_percent_of_their_mean_size": 11.6}}}, {"quantity": "the mean surface stress, in N/m", "methods_and_checks": ["Single points, in VASP unless another code is named, on r²SCAN+rVV10 structures that the learned potential PET-MAD searched, at 0 K with static nuclei. One-shot HSE06 is HSE06's energy and levels on r²SCAN+rVV10's orbitals, without self-consistency. It hasn't been checked against measurements. A search with twice the effort, from another seed, found a lower form, by over 0.02 J/m², in 3 of 34 films with an ending or moved ions that keep their phase. The largest gain was 0.09 J/m², or 8% of their mean surface energy. The records give the forms so found, but a film with no such start may have missed as much."], "members": [{"member": "n = 1", "note": "The bare film that its change counts from is only metastable, 0.03 J/m² over one that has left the phase, in r²SCAN+rVV10.", "r²SCAN+rVV10": 2.67}, {"member": "n = 4", "note": "A film that we count as having left this phase is 0.02 J/m² lower in r²SCAN+rVV10. The bare film that its change counts from is only metastable, 0.03 J/m² over one that has left the phase, in r²SCAN+rVV10.", "r²SCAN+rVV10": -1.08}]}]}